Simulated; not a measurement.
{"formula": "VAgGa", "space_group": "P2_1/m", "property": "electric field gradients and quadrupole couplings", "method": {"name": "r²SCAN", "program": "dft", "known_error": "In our tests on 74 crystals, none a known magnet or with a U, 83 quadrupole couplings lay typically 10% from the measured ones, but small ones can be far off, and in four salts with nearly degenerate d orbitals Fe's Mössbauer splittings were mostly 1.6 to 3 times too large."}, "notes": ["The gradients are for atoms at rest. Vzz is the tensor's principal value of largest size. A coupling is the size of eQVzz/h, for the isotope's tabulated quadrupole moment Q (Stone, IAEA, INDC(NDS)-0833, 2021).", "The gradients are those of the magnetic state, whose order, uneven filling of the orbitals or slight distortion can give a site a gradient or an asymmetry that the structure's symmetry forbids. Where it makes a site's atoms differ, the largest is given. An NQR line leaves out the hyperfine field of that order, which would split it.", "The remaining notes are on the crystal's structure and ground state.", "r²SCAN's large moments on V made several metals' volumes over 5% too large in our tests."], "caution": "Some of these results are doubtful; see the notes after them.", "structure": {"cell": {"a": 2.825, "b": 4.414, "c": 7.497, "beta": 96.91}, "sites": [["V", "2e", 0.1275, 0.25, 0.0937], ["Ag", "2e", 0.7305, 0.25, 0.4296], ["Ga", "2e", 0.3997, 0.25, 0.7831]], "relaxed_in": "r²SCAN", "starting_structure": "a calculated one from the Alexandria database"}, "values": {"sites": {"V": {"Vzz_1e21_V_per_m2": 2.76, "asymmetry": 0.2, "isotope": "51V", "quadrupole_coupling_size_MHz": 3.47, "highest_NQR_line_MHz": 0.741}, "Ag": {"Vzz_1e21_V_per_m2": 1.06, "asymmetry": 0.1}, "Ga": {"Vzz_1e21_V_per_m2": -5.25, "asymmetry": 0.8, "Vzz_axis": "along b", "isotope": "69Ga", "quadrupole_coupling_size_MHz": 21.7, "highest_NQR_line_MHz": 12.0}}}, "ground_state": {"method": "r²SCAN", "program": "dft", "energy_above_hull_meV_per_atom": 71, "magnetic_order": "antiferromagnetic"}, "notes_on_the_results": {"notes": ["By Löwdin's projections, Ga's p orbital along the axis of Vzz holds 1.00 electrons, and the two across it 0.85 each on average. These counts move charge from anions to cations, so they compare only between sites with like neighbours, and to about 0.03 electron. In our tests an imbalance of under 0.2 electron followed the gradient poorly.", "At V and Ag, a coarser mesh of k-points may change the gradient by up to a quarter, or by 0.04 × 10²¹ V/m² where it is small.", "Where the asymmetry is near 1, Vzz's sign and axis say little.", "The remaining notes are on the crystal's structure and ground state.", "Only some starts reach its moments, and DFT often gives such a metal moments that the real one lacks, so this one's may not be real."]}, "run_times": {"this_property": ["r²SCAN single point with electric field gradients, 2 runs (12 atoms, spin-polarised): 99 s (480 k-points) and 3.3 min (1,008 k-points) on 16 vCPUs (Intel Xeon).", "r²SCAN single point (12 atoms, 480 k-points, spin-polarised): 2.6 min on 16 vCPUs (Intel Xeon).", "Together these used 2.0 vCPU-hours."]}}